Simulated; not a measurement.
{"formula": "CaCoGa", "space_group": "P4/nmm", "property": "relaxed structure and formation energy", "method": {"name": "r²SCAN", "program": "dft", "known_error": "On magnetic metals in our tests, it missed measured formation enthalpies by 0.08 eV per atom and volumes by 2% on average. Its competing phases and elements may have used any of our builds. Put on one zero, their energies agreed within 0.13 meV per atom in nine of ten, but about one magnetic run in fifty ended in another state."}, "notes": ["A learned potential took the relaxation's first steps, and DFT finished it. No distortion of lower symmetry was looked for, except any that an order of spins or orbitals brings, so the crystal may be unstable against one.", "The hull is built from a list of measured and predicted phases of these elements, in the same method. Most of those were relaxed by a learned potential and then loosely by DFT, which in a few left the potential's cell as it was.", "In our tests the cohesive energies of 22 transition metals missed by 0.4 eV per atom on average, and a compound carries its elements' errors in proportion.", "The states at the Fermi level are averaged over about 0.1 eV.", "The formation energy is relative to fcc Ca, ferromagnetic fcc Co (lower in r²SCAN than its usual form) and α-Ga.", "Our list of phases has no other structure of this formula, so none was compared.", "r²SCAN puts the magnetic metals Cr, Fe and Co too low in energy beside many of their compounds, so one that has been made can seem unstable, most of all where that element is among its competing phases. In our tests, the formation energies of CoSb, Co₂P, Zr₂Co, HfCo₂, FeGe, FeSi and Cr₃Si lay about 0.1 to 0.2 eV per atom above measured ones, but those of Pt's alloys with Cr or Fe (CrPt₃, FePt, FePt₃ and Fe₃Pt) lay about as far below.", "r²SCAN can give a metal moments that are too large, or that the real one lacks, and can choose the wrong order."], "structure": {"origin_choice": 2, "cell": {"a": 4.295, "c": 6.547}, "sites": [["Ca", "2c", 0.25, 0.25, 0.3182], ["Co", "2a", 0.75, 0.25, 0], ["Ga", "2c", 0.25, 0.25, 0.8243]], "relaxed_in": "r²SCAN", "before_relaxation": {"source": "a calculated one from the Alexandria database", "space_group": "P4/nmm", "origin_choice": 2, "cell": {"a": 4.191, "c": 6.801}, "sites": [["Ca", "2c", 0.25, 0.25, 0.3107], ["Co", "2a", 0.75, 0.25, 0], ["Ga", "2c", 0.25, 0.25, 0.8243]]}}, "values": {"formation_energy_eV_per_atom": -0.281, "energy_above_hull_meV_per_atom": 75, "cohesive_energy_eV_per_atom": 3.5, "band_gap_eV": 0.0, "states_at_fermi_level_per_eV_per_atom": 0.47, "unenhanced_sommerfeld_coefficient_mJ_per_K2_per_mol_of_atoms": 1.1, "density_g_per_cm3": 4.64, "volume_Å3_per_atom": 20.13, "magnetic_order": "antiferromagnetic", "kind_of_order_is_decided_in_this_method": true, "net_moment_μB_per_formula_unit": 0.0, "dimensions_of_bonding": 3, "is_polar": false, "nearest_neighbours_Å": {"Co–Ga": 2.44, "Ca–Co": 2.99}, "neighbours": {"Ca": "4 Co at 2.99 Å, 6 Ga (4 at 3.18, 1 at 3.23 and 1 at 3.31 Å) and 4 Ca at 3.86 Å", "Co": "4 Ga at 2.44 Å and 4 Ca at 2.99 Å", "Ga": "4 Co at 2.44 Å and 6 Ca (4 at 3.18, 1 at 3.23 and 1 at 3.31 Å)"}, "shortest_distances_of_other_pairs_Å": {"Co–Co": 3.04, "Ga–Ga": 3.81}, "lowest_mixture_of_other_formulas": [{"formula": "CaGa", "space_group": "Cmcm", "share_of_atoms": 0.667, "formation_energy_eV_per_atom": -0.534, "structure_is_from": "the Materials Project"}, {"formula": "Co", "share_of_atoms": 0.333}], "energy_above_that_mixture_meV_per_atom": 75}, "run_times": {"relaxation_and_ground_state": ["The learned potential PET-OMat, first guess at the structure, which DFT may not use (6 atoms): 7 s on 4 vCPUs (AMD EPYC).", "r²SCAN single point, 19 runs: from 6 s (6 atoms, 392 k-points, light settings) to 38 s (6 atoms, 784 k-points, spin-polarised) on 4 vCPUs (AMD EPYC), summing to 5.0 min.", "r²SCAN single point, 8 runs (spin-polarised): from 8 s (12 atoms, 200 k-points, light settings) to 17 s (12 atoms, 250 k-points, light settings) on 16 vCPUs (AMD EPYC), summing to 1.8 min.", "r²SCAN relaxation, 6 runs (spin-polarised): from 11 s (6 atoms, 288 k-points, 7 steps) to 27 s (12 atoms, 192 k-points, 8 steps) on 16 vCPUs (AMD EPYC), summing to 1.7 min.", "r²SCAN single point with band energies (12 atoms, 392 k-points, bands at 111 k-points, spin-polarised): 34 s on 16 vCPUs (AMD EPYC).", "Together these used 86 vCPU-minutes."]}}